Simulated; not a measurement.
{"formula": "BaMg(CO3)2", "space_group": "R-3c", "property": "quasiparticle band gap", "method": {"name": "G₀W₀ from r²SCAN, without phonons or spin–orbit coupling, but for the values that name the coupling", "program": "dft", "known_error": "In our tests on 11 crystals to which it gave over 7 eV, G₀W₀ from r²SCAN missed the measured band gap by 0.45 eV on average and by up to 0.9, and was too wide in all five oxides and too narrow in three of four fluorides."}, "notes": ["For the gap with spin–orbit coupling, each band edge is moved as the coupling moves it in r²SCAN.", "Excitons absorb light below this gap: by some tens of meV in a covalent semiconductor, by up to several tenths of an eV in an oxide, and by 1 to 4 eV where molecular ions or separate groups, such as NO₂⁻ or VO₄³⁻, hold them.", "The DFT code gives the quasiparticle levels, and our own scripts extrapolate them in plane waves and k-points and interpolate them onto a denser mesh of k-points."], "values": {"band_gap_eV": 7.9, "gap_type": "direct", "valence_top_at": "Γ", "conduction_bottom_at": "Γ", "least_direct_gap_eV": 7.9, "numerical_error_eV": 0.13, "quasiparticle_weight_at_valence_top": 0.8, "quasiparticle_weight_at_conduction_bottom": 0.86, "gap_between_the_same_states_in_r²SCAN_eV": 4.98, "gap_between_the_same_states_with_bare_exchange_eV": 15.4, "band_gap_with_spin_orbit_eV": 7.9, "least_direct_gap_with_spin_orbit_eV": 7.9}, "structure": {"cell": {"a": 5.025, "c": 33.489}, "sites": [["Ba", "6a", 0, 0, 0.25], ["Mg", "6b", 0, 0, 0], ["C", "12c", 0, 0, 0.1306], ["O", "36f", 0.0418, 0.4821, 0.2962]], "relaxed_in": "r²SCAN", "starting_structure": "a calculated one from the Materials Project"}, "ground_state": {"method": "r²SCAN", "program": "dft", "energy_above_hull_meV_per_atom": 1, "band_gap_eV": 4.98, "magnetic_order": "none"}, "notes_on_the_results": {"notes": ["On 32 k-points, with the screening and the empty bands cut off at 100 eV, G₀W₀'s gap is an unconverged 7.27 eV. Extrapolating the mesh, from 9 and 32 points, changes that by 0.00 eV. Extrapolating the basis, by runs with harder PAW files and cutoffs of up to 260 eV on a coarser mesh, and by a remainder that is fitted to higher cutoffs in small cells, changes it by +0.63 eV. The numerical error is about ±0.13 eV, mostly from the basis.", "Leaving out phonons usually makes so wide a gap wider than the real one, but G₀W₀ itself can fall short here, and the two errors then partly cancel: against measured gaps with the phonons' narrowing removed, G₀W₀ from r²SCAN was 0.3 eV too narrow in MgO and 0.9 in LiF.", "Spin–orbit coupling changes r²SCAN's gap by under 0.02 eV.", "The remaining notes are on the crystal's structure and ground state.", "The crystal's relaxation began in space group C2/c with 20 atoms in the primitive cell, and ended within 0.03 Å of the higher symmetry of space group R-3c."]}, "run_times": {"this_property": ["G₀W₀@r²SCAN quasiparticle energies with their ground state, 4 runs (20 atoms): from 13 s (3 k-points, 618 bands, 100 eV screening cutoff) to 36 s (3 k-points, 1,239 bands, 165 eV screening cutoff) on 4 vCPUs (AMD EPYC), summing to 85 s.", "G₀W₀@r²SCAN quasiparticle energies with their ground state, 2 runs (20 atoms): 25 s (3 k-points, 2,388 bands, 260 eV screening cutoff) and 33 s (32 k-points, 618 bands, 100 eV screening cutoff) on 16 vCPUs (AMD EPYC).", "r²SCAN single point with band energies (20 atoms, 36 k-points, bands at 7 k-points): 17 s on 4 vCPUs (AMD EPYC).", "r²SCAN+SOC single point with band energies (20 atoms, 36 k-points, with a search for the band edges over many further k-points): 12 s on 16 vCPUs (AMD EPYC).", "Together these used 25 vCPU-minutes."]}}